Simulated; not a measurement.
{"formula": "MgCd2ZnSe4", "space_group": "I-4", "property": "band gap", "method": {"name": "HSE06, without phonons or spin–orbit coupling, but for the values that name the coupling", "program": "dft", "known_error": "In our tests on 150 semiconductors to which it gave 1 to 4 eV, HSE06 missed the measured gap by 0.3 eV on average, and was up to about 1 eV too narrow in ionic ones."}, "notes": ["The change that spin–orbit coupling makes to the gap is from HSE06 made self-consistent with it.", "In our tests on 16 gaps under 4 eV, HSE06 with the coupling was 0.2 eV narrower than measured on average, and it can be 1 eV narrower in an ionic crystal."], "values": {"band_gap_eV": 2.23, "gap_type": "direct", "valence_top_at": "Γ", "conduction_bottom_at": "Γ", "least_direct_gap_eV": 2.23, "band_gap_with_spin_orbit_eV": 2.1, "least_direct_gap_with_spin_orbit_eV": 2.1}, "structure": {"cell": {"a": 5.947, "c": 11.84}, "sites": [["Mg", "2a", 0, 0, 0], ["Cd", "2b", 0, 0, 0.5], ["Cd", "2c", 0, 0.5, 0.25], ["Zn", "2d", 0, 0.5, 0.75], ["Se", "8g", 0.2298, 0.258, 0.8716]], "relaxed_in": "r²SCAN+rVV10", "starting_structure": "a calculated one from the Open Quantum Materials Database"}, "ground_state": {"method": "r²SCAN+rVV10", "program": "dft", "energy_above_hull_meV_per_atom": 12, "band_gap_eV": 1.72, "magnetic_order": "none"}, "run_times": {"this_property": ["HSE06 single point (8 atoms, 4×4×4 k-mesh): 20 s on 16 vCPUs (AMD EPYC).", "r²SCAN+SOC single point with band energies (8 atoms, 32 k-points, with a search for the band edges): 81 s on 16 vCPUs (Intel Xeon).", "HSE06+SOC single point (8 atoms, 4×4×4 k-mesh): 2.7 min on 16 vCPUs (AMD EPYC).", "r²SCAN single point, 2 runs (8 atoms): 7 s (4×4×4 k-mesh) and 15 s (200 k-points) on 4 vCPUs (AMD EPYC).", "r²SCAN single point with band energies, 2 runs (8 atoms, 4×4×4 k-mesh): 8 s (bands at 3 k-points) and 23 s (bands at 62 k-points) on 4 vCPUs (AMD EPYC).", "Together these used 74 vCPU-minutes."]}}